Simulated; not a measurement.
{"formula": "Ta2Al", "space_group": "P4_2/mnm", "property": "orbital make-up of the electronic states", "method": {"name": "r²SCAN, with Löwdin's projections of the states", "program": "our DFT code", "known_error": "In our tests on 61 crystals, our DFT code and VASP agreed within 0.05 eV on a centre and 1 point on a share nine times in ten, but another choice of orbitals often changes a share by 10 to 60% of itself, and typically moves a centre by 0.1 eV, or by 0.3 for an early metal's d and 0.7 for a metal's p."}, "notes": ["Our DFT code projects the states on free atoms' orbitals, made orthogonal by Löwdin's method, and our own script averages over energy, so counts and shares are approximate.", "A shell's centre is the mean energy of the middle 80% of its filled states, over all its element's atoms, and its marks are the means around their 10% and 90% points. Its count includes its share of the bonds, so a formally empty shell has one too.", "Energies are from the Fermi level, and states are counted down to −17 eV. A shell may have gaps between its marks, so its centre is a mean and needn't be a level. Weight in a distant band can pull a mark far out, and the centre too.", "Densities of states are of both spins, and are converged to about 5%, except beside narrow peaks and in dips. Those at the Fermi level are averaged over about 0.1 eV, so beside a steep edge they take in its tail.", "The rest of the states lies in shells that aren't named, such as most elements' outer s, or in no orbital, as between the atoms. Most metals' empty p shells aren't projected on, so their neighbours' counts and shares take in part of that weight.", "These states are calculated without spin–orbit coupling, which would split Ta 5d."], "caution": "The crystal's structure or ground state is in some doubt; see the notes after the results.", "structure": {"cell": {"a": 9.904, "c": 5.188}, "sites": [["Ta", "4f", 0.3978, 0.3978, 0], ["Ta", "8i", 0.1291, 0.4644, 0], ["Ta", "8j", 0.1814, 0.1814, 0.2518], ["Al", "2a", 0, 0, 0], ["Al", "8i", 0.0664, 0.7377, 0]], "relaxed_in": "r²SCAN", "starting_structure": "a calculated one from the Materials Project"}, "values": {"filled_shells": {"Ta 5d": {"electrons_per_atom": 4.1, "centre_eV": -2.04, "lower_mark_eV": -4.5, "upper_mark_eV": -0.5}, "Al 3p": {"electrons_per_atom": 2.4, "centre_eV": -3.3, "lower_mark_eV": -6.7, "upper_mark_eV": -1.1}}, "states_at_the_fermi_level_per_eV_per_atom": 0.52, "mean_states_per_eV_per_atom_in_ranges_from_the_fermi_level": {"−1.5 to 0 eV": 0.85, "−0.3 to 0 eV": 0.52, "0 to 0.3 eV": 0.42, "0 to 1.5 eV": 0.57}, "shares_at_the_fermi_level_percent": {"Ta 5d": 80, "Al 3p": 8, "the rest": 12}, "states_at_the_fermi_level_per_eV_per_atom_of_its_element": {"Ta 5d": 0.62, "Al 3p": 0.13}}, "ground_state": {"method": "r²SCAN", "program": "our DFT code", "energy_above_hull_meV_per_atom": 0, "magnetic_order": "none"}, "notes_on_the_results": {"notes": ["Within 1.5 eV of the Fermi level the density of states, per eV and atom and averaged over about 0.1 eV, is highest (1.10) at −0.60 eV. It stays above half of that from −2.83 to −0.23 eV. Within 1.5 eV of the Fermi level it is lowest (0.35) at the upper end of that range.", "The remaining notes are on the crystal's structure and ground state.", "Learned potentials relaxed some other structures of this formula and put them higher, and DFT didn't calculate them, so one may still be lower."]}, "run_times": {"this_property": ["Our DFT code, r²SCAN single point with density of states (30 atoms, 112 k-points, 637-point k-mesh for the density of states): 62 s on 16 vCPUs (AMD EPYC)."]}}